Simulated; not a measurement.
{"property": "core-level binding energies and their shifts (XPS)", "surface": "hydroxylated hexagonal La₂O₃(0001), with 10.0 OH per nm²", "species": "What this step leaves on the surface.", "step": "Later ligand exchange, on hydroxylated hexagonal La₂O₃(0001), with 10.0 OH per nm²: first Hf(NMe₂)₄ binds at O–H and loses NMe₂ as HNMe₂; and in this step the grafted group loses NMe₂ as HNMe₂ to another O–H", "equation": "O–H* + O–Hf(NMe₂)₃* → (O)₂Hf(NMe₂)₂* + HNMe₂", "notation": "A star marks what is bound to the surface. The atoms before a grafted atom count the surface's hydrogens that its ligands have taken, and it may be bonded to more. NMe₂ is dimethylamido.", "molecules": ["Hf(NMe₂)₄, tetrakis(dimethylamido)hafnium (TDMAH)", "HNMe₂, dimethylamine"], "structure_from": "r²SCAN+rVV10 in our DFT code relaxed it, after a search with a learned potential. In that functional the step's energy is +0.25 eV, where a negative one is downhill. That doesn't show that the step occurs, and the product may have lower forms.", "series": ["Core levels after a step on several surfaces: first Hf(NMe₂)₄ binds at X–H and loses NMe₂ as HNMe₂; and in this step the grafted group loses NMe₂ as HNMe₂ to another X–H, changing the surface", "Core levels after a step on hydroxylated hexagonal La₂O₃(0001), with 10.0 OH per nm²: first M(NMe₂)₄ binds at O–H and loses NMe₂ as HNMe₂; and in this step the grafted group loses NMe₂ as HNMe₂ to another O–H, changing the central atom M", "Core levels after a step on hydroxylated hexagonal La₂O₃(0001), with 10.0 OH per nm²: first HfL₄ binds at O–H and loses L as HL; and in this step the grafted group loses L as HL to another O–H, changing the ligand L", "Core levels after a step on hydroxylated hexagonal La₂O₃(0001), with 10.0 OH per nm²: first a precursor of Hf binds at O–H and loses NMe₂ as HNMe₂; and in this step the grafted group loses NMe₂ as HNMe₂ to another O–H, changing the rest of the precursor", "Core levels after a step on hydroxylated hexagonal La₂O₃(0001), with 10.0 OH per nm²: Hf(NMe₂)₄ loses one NMe₂ after another, the first as it arrives from the gas, changing the number of ligands already lost"], "slab": "The slab was cut from the bulk crystal, with 2 layers of five planes, of which the lowest is held. Water was split on it, at places that were sought with the learned potential PET-MAD and ranked in r²SCAN+rVV10. Its top layer is an oxyhydroxide, with one OH in twelve buried. Its back is bare and relaxed. Here its cell has 60 O, 36 La, 22 H, Hf, 4 C and 2 N in all, on 1.20 nm², which makes 0.83 of the added species per nm². The ending has many forms. This is the lowest that a search found in this cell, and an adsorbate may bring about a lower one. The clean face is metastable, as a rearranged form of a slab of 108 atoms lies about 0.2 eV lower in r²SCAN+rVV10.", "definition": "A binding energy is the energy that takes one electron out of that atom's core shell, with the other electrons relaxed and the nuclei held, as in the main line of an X-ray photoelectron spectrum (XPS). It counts from the clean face's vacuum level, with the substrate's own lines held where they are on the clean face, as spectra are aligned in practice. A measured spectrum counts from the sample's Fermi level, and so lies several eV lower, so it's the distances between the lines here, the substrate's included, that compare with one. A shift is this line less the other, so that a positive one is a higher binding energy. Its initial-state part is the change in the depth of the shell's Kohn–Sham level without a hole, and its final-state part is the rest, which is negative where the hole is better screened. Satellites, multiplets and vibrations are left out.", "method": "Plane-wave PAW DFT in VASP 6.6.1, in r²SCAN, HSE06 and PBEsol, all on that one structure, with a cutoff of 450 eV, real-space projectors, Gaussian smearing of 0.05 eV, the Γ point, and the Coulomb kernel cut off across the vacuum. The PAW files are O, La, H, Hf_sv_GW, C and N_GW. Each energy is the difference of two self-consistent total energies, with and without the hole (ΔSCF). The hole is spherical and has no spin, and the rest of the core is frozen. The runs have no spin. The electron leaves the slab. Our own classical correction turns the thin slab, with a hole in every cell, into a thick solid with one hole. It treats the hole as a charge in a layered dielectric (after Komsa and Pasquarello, Phys. Rev. Lett. 110, 095505, 2013), whose permittivity is the slab's own answer to a field in r²SCAN. With a hole the bands' fillings are held, with few or no empty bands, so VASP's warnings of too few bands and of their order are expected. The energy is minimised until a step gains under 3 meV, or for at most 16 steps (twice, if those still gain over 30), in PBEsol from the ground state's orbitals, and then in each other functional from the last one's. That aims at the state which grows out of the ground state, though where the hole pulls an empty level down, electrons can drift into it. Charges are Bader's, from critic2, and count the hole's own. They're only a rough guide to a shift, since a hole makes its atom's basin swell, and the border between two atoms of one element moves easily. So a species' gain of Bader electrons overstates what the hole draws from the slab, most of all where its atom is bonded to the surface. A bond here is a distance within about 0.4 Å of the sum of two covalent radii.", "scale": "The calculation gives only differences, so each functional is made to match one measured line of each element, which no shift depends on: Hf 4f7/2 at 14.2 eV from the Fermi level in hafnium (as given by the X-Ray Data Booklet), with HSE06 made to match r²SCAN on HfCl4 gas instead; N 1s at 405.52 eV in NH3 gas (as given by Jana and Herbert, 2023); C 1s at 290.84 eV in CH4 gas (as given by Wang and Chong, 2025); O 1s at 539.9 eV in H2O gas (as given by Ozaki et al., 2016). ", "known_errors": "Our lab check was on OH, water and small molecules on oxides, half of them on TiO₂. r²SCAN missed 14 measured shifts between two lines of one element in one sample by 0.30 eV on average, or 11% of their mean size (HSE06 by 0.31 eV and PBEsol by 0.29 eV), and by 1.1 at most, and had the right sign in 14 of the 14 of 0.2 eV or more. It missed 4 distances between lines of unlike elements by 0.34 eV on average, or 0.16% (HSE06 by 0.26 eV and PBEsol by 0.53 eV), and by 0.5 at most. That met our own marks. It had no case like this one, with such a species on this sort of substrate, so these values' errors may be larger. A transition metal's own line in a compound is less sure: r²SCAN missed 6 measured shifts of Ti, Cr, Fe and Co between gases by 0.45 eV on average, or 18% (HSE06 by 0.30 eV). The scale of Hf is set in a metallic crystal, and carries over to other materials less well. On such scales r²SCAN's binding energies of gases were off from measurements by -0.1 to +0.1 eV for Sn, -1.2 to -0.3 eV for Ti, -1.1 to -0.3 eV for Cr, +0.3 to +0.4 eV for Fe and +0.2 to +0.9 eV for Co (at most 0.3%), and no other element was tested. A distance between such a line and another element's has that error too, and shifts between like compounds should be surer. On the molecules by which we chose the PAW files, r²SCAN's shifts differed on average from those of all-electron PySCF, whose whole core relaxes, by 0.04 eV for Hf (2%; 3 molecules; 0.25 eV in the final-state part alone), 0.04 eV for N (1%; 8 molecules; 0.02 eV in the final-state part alone), 0.05 eV for C (1%; 10 molecules; 0.03 eV in the final-state part alone) and 0.03 eV for O (2%; 8 molecules; 0.05 eV in the final-state part alone). In tests on a few insulators and semiconductors, a line moved by 0.03 eV on average and 0.16 at most with the holes twice as far apart, at the same coverage (21 holes, in PBEsol); by 0.03 eV on average and 0.10 at most with a thicker slab (9 holes, in PBEsol); by 0.01 eV on average and 0.08 at most with a finer k-mesh (15 holes, in PBEsol); by 0.03 eV on average and 0.13 at most with a cutoff of 600 eV and exact projectors (9 holes, in r²SCAN). Between our thin slabs of one compound, the distance of the substrate's own lines from each other varies by up to about 0.4 eV (0.7 in SrTiO₃). No shift of a surface species from a free molecule was checked against measurements, and such a one also has the error of the face's vacuum level. The lines are for this coverage, and include the field of the species in the other cells. In three PBEsol tests outside metals, a quarter of the coverage moved a line by 0.14 to 0.37 eV, or 14 to 27% of the species' change to the vacuum level. A line also depends on its structure: bonds 0.02 Å shorter moved one molecule's Hf 4f by 0.22 eV.", "not_calculated": "La's line, which charge transfer splits in two.", "substrate": {"about": "Its own lines are of a hole on one atom near the clean slab's middle, which is only 6 Å under its outermost atoms, moved by their initial-state shifts to the mean of that element's atoms there.", "doubt": "The energy of the hole in O was slow to settle, so such a line, and the shifts from it, are less sure.", "binding_energy_eV": {"O 1s": {"r²SCAN": 532.08, "HSE06": 532.0, "PBEsol": 532.34}}, "standard_deviation_of_those_atoms'_levels_in_r²SCAN_eV": {"O": 0.11}, "electronic_permittivity_in_the_slab's_middle_in_r²SCAN": 4.2, "change_of_the_vacuum_level_from_the_clean_face's_in_r²SCAN_eV": 0.72}, "lines": [{"line": "Hf 4f7/2", "atom": "Hf1", "which_is": "Hf in C4H12HfN2, bonded to 2 N, and to 3 O of the surface", "atoms_like_it_with_itself": 1, "bond_lengths_ang": {"N": [2.1, 2.15], "surface O": [1.95, 1.96, 2.22]}, "height_over_the_clean_face's_outermost_heavy_atom_ang": 1.0, "doubt": "Its energy was slow to settle, as La₂O₃'s is without a hole too, and so is a little less sure.", "binding_energy_eV": {"r²SCAN": 18.47, "HSE06": 18.46, "PBEsol": 18.2}, "shifts": [{"from": "free Hf(NMe2)4's Hf bonded to 4 N", "eV": {"r²SCAN": -1.72, "HSE06": -1.72, "PBEsol": -1.72}, "initial-state_part_in_r²SCAN_eV": -1.0, "final-state_part_in_r²SCAN_eV": -0.72}], "in_r²SCAN": {"bader_charge_without_and_with_the_hole_e": [2.45, 2.53], "species'_gain_of_bader_electrons_with_the_hole": 0.49, "correction_for_the_hole's_images_already_included_eV": 3.32}}, {"line": "N 1s", "atom": "N2", "which_is": "N in C4H12HfN2, bonded to 2 C and Hf", "atoms_like_it_with_itself": 2, "bond_lengths_ang": {"C": [1.44, 1.44], "Hf": [2.1]}, "height_over_the_clean_face's_outermost_heavy_atom_ang": 2.8, "doubt": "Its energy was slow to settle, as La₂O₃'s is without a hole too, and so is a little less sure.", "binding_energy_eV": {"r²SCAN": 400.96, "HSE06": 401.01, "PBEsol": 401.08}, "shifts": [{"from": "free Hf(NMe2)4's N bonded to 2 C and Hf", "eV": {"r²SCAN": -2.0, "HSE06": -2.0, "PBEsol": -2.05}, "initial-state_part_in_r²SCAN_eV": -1.31, "final-state_part_in_r²SCAN_eV": -0.69}], "in_r²SCAN": {"bader_charge_without_and_with_the_hole_e": [-1.33, -1.21], "species'_gain_of_bader_electrons_with_the_hole": 0.2, "range_of_the_like_atoms'_initial-state_shifts_from_this_one_eV": [0.0, 0.21], "correction_for_the_hole's_images_already_included_eV": 3.55}}, {"line": "C 1s", "atom": "C3", "which_is": "C in C4H12HfN2, bonded to 3 H and N", "atoms_like_it_with_itself": 4, "bond_lengths_ang": {"H": [1.1, 1.1, 1.11], "N": [1.44]}, "height_over_the_clean_face's_outermost_heavy_atom_ang": 3.2, "doubt": "Its energy was slow to settle, as La₂O₃'s is without a hole too, and so is a little less sure.", "binding_energy_eV": {"r²SCAN": 289.33, "HSE06": 289.38, "PBEsol": 289.25}, "shifts": [{"from": "free Hf(NMe2)4's C bonded to 3 H and N (the mean of 8 such atoms, at 290.92 eV in r²SCAN, which lie from 290.85 to 290.98)", "eV": {"r²SCAN": -1.59, "HSE06": -1.56, "PBEsol": -1.64}, "initial-state_part_in_r²SCAN_eV": -0.86, "final-state_part_in_r²SCAN_eV": -0.73}], "in_r²SCAN": {"bader_charge_without_and_with_the_hole_e": [0.47, -0.73], "species'_gain_of_bader_electrons_with_the_hole": 0.14, "range_of_the_like_atoms'_initial-state_shifts_from_this_one_eV": [-0.14, 0.04], "correction_for_the_hole's_images_already_included_eV": 3.61}}, {"line": "O 1s", "atom": "O4", "which_is": "surface O bonded to H and 2 La, and to Hf of the species", "atoms_like_it_with_itself": 1, "bond_lengths_ang": {"H": [0.96], "La": [2.55, 2.56], "species Hf": [2.22]}, "height_over_the_clean_face's_outermost_heavy_atom_ang": 0.0, "doubt": "Its energy was slow to settle, as La₂O₃'s is without a hole too, and so is a little less sure.", "binding_energy_eV": {"r²SCAN": 534.87, "HSE06": 534.85, "PBEsol": 534.86}, "shifts": [{"from": "the substrate's own line", "eV": {"r²SCAN": 2.79, "HSE06": 2.85, "PBEsol": 2.52}, "initial-state_part_in_r²SCAN_eV": 1.45, "final-state_part_in_r²SCAN_eV": 1.34}], "in_r²SCAN": {"bader_charge_without_and_with_the_hole_e": [-1.36, -0.84], "correction_for_the_hole's_images_already_included_eV": 3.18}}, {"line": "O 1s", "atom": "O5", "which_is": "surface O bonded to 2 La, and to Hf of the species", "atoms_like_it_with_itself": 2, "bond_lengths_ang": {"La": [2.43, 2.48], "species Hf": [1.96]}, "height_over_the_clean_face's_outermost_heavy_atom_ang": -0.2, "doubt": "Its energy was slow to settle, as La₂O₃'s is without a hole too, and so is a little less sure.", "binding_energy_eV": {"r²SCAN": 532.53, "HSE06": 532.47, "PBEsol": 532.69}, "shifts": [{"from": "the substrate's own line", "eV": {"r²SCAN": 0.44, "HSE06": 0.47, "PBEsol": 0.35}, "initial-state_part_in_r²SCAN_eV": 0.13, "final-state_part_in_r²SCAN_eV": 0.31}], "in_r²SCAN": {"bader_charge_without_and_with_the_hole_e": [-1.31, -0.8], "range_of_the_like_atoms'_initial-state_shifts_from_this_one_eV": [0.0, 0.09], "correction_for_the_hole's_images_already_included_eV": 3.17}}], "agreement_of_the_functionals": {"shifts_whose_sign_they_agree_on": 5, "shifts_whose_sign_they_disagree_on": 0, "their_mean_span": "0.12 eV, or 7% of the shifts' mean size"}, "clean_face's_top_atoms'_binding_energies_in_r²SCAN_eV": ["O bonded to H and 2 La, 0.0 Å deep: 534.17", "O bonded to H and 3 La, 0.3 Å deep: 534.66", "O bonded to 4 La, 2.4 Å deep: 532.16", "O bonded to 6 La, 3.3 Å deep: 531.82", "O bonded to 5 La, 3.2 Å deep: 531.90"], "structure": {"about": "In Å, with z along the outward normal. The atoms with lines are numbered, and the rest of the species and the slab's nearest atoms follow.", "cell_ang": [[11.786, 0.0, 0.0], [-5.893, 10.207, 0.0], [0.0, 0.0, 27.0]], "atoms": ["Hf1 0.00 0.00 0.00", "N2 -0.91 0.56 1.81", "C3 -1.48 1.84 2.15", "O4 -1.59 1.21 -0.97", "O5 1.07 1.17 -1.16", "C 2.69 -0.20 1.51", "N 1.72 -1.01 0.80", "C 1.71 -2.36 1.32", "H 2.68 0.83 1.13", "H 3.73 -0.59 1.39", "H 2.50 -0.16 2.59", "H 0.92 -2.95 0.84", "H 2.67 -2.89 1.15", "H 1.53 -2.39 2.41", "C -1.04 -0.38 2.89", "H -0.62 -1.35 2.62", "H -0.51 -0.05 3.80", "H -2.09 -0.54 3.18", "H -1.33 2.56 1.35", "H -2.57 1.77 2.35", "H -1.03 2.27 3.06", "H -2.39 1.48 -0.50", "O -0.64 -1.50 -1.06", "H 3.11 -1.54 -0.59", "H 3.62 0.82 -0.90", "H 1.76 -4.95 -0.22", "La 1.90 -0.36 -2.87", "La -0.30 2.48 -2.75", "La -2.42 -0.48 -2.70", "H 1.44 3.81 -0.88", "H -2.08 3.98 -0.86", "O 1.55 -4.89 -1.16", "O 3.61 -1.79 -1.39", "O -4.45 0.99 -1.67", "O -0.33 0.18 -3.57", "O -1.98 4.04 -1.81", "O 1.32 4.07 -1.80", "O 4.01 1.01 -1.76", "H -4.55 0.68 -0.77", "O 1.99 1.90 -4.17", "La -0.32 -3.67 -2.22", "O -2.59 1.93 -4.14"]}, "run_times": ["the ground state of a slab in VASP, in PBEsol and then r²SCAN and then HSE06, with its answer to a field (125 atoms): 6,506 s on 16 vCPUs (Intel Xeon).", "a core hole of a slab in VASP, in PBEsol and then r²SCAN and then HSE06, 5 runs (125 atoms): 2,472 to 3,200 s each on 16 vCPUs (AMD EPYC, Intel Xeon)."]}